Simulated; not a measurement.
{"material": "amorphous Hf₆₁Si₃₉ oxide", "family": "amorphous high-κ oxides", "design": {"base": "Hf", "second": "Si", "second_percent": 39, "third": null, "third_percent": 0, "fourth": null, "fourth_percent": 0, "nitrogen": 0}, "nominal_atomic_percent": {"Hf": 20.33, "O": 66.67, "Si": 13.0}, "method": "One cell of this glass, which learned potentials quenched from the melt and DFT then relaxed. One cell's values scatter about the glass's. Springs kept the hot anions from pairing. So fast a quench leaves more disorder than a real glass has, and the composition may really crystallise or unmix. VASP then calculated the cells in r²SCAN+rVV10 at one k-point, without spin. A cell counts as relaxed if no force is over 0.15 eV/Å. A learned potential proposes how the ions follow a strain or a field, and directions in which it slides are pinned. That can leave one cell's modulus a fifth too high. The moduli are Voigt's averages, an upper bound. Neighbours are counted within 1.32 times the cation's usual distance to its three nearest anions, and their means are over the cations. The mean bond length averages each kind of bond's median. The formation energy is from the elements' crystals and molecules, whose runs had their own cutoff and k-meshes, with no correction. The electrons' responses are plain r²SCAN's. The spectrum is of independent electrons on a finer mesh, with the empty bands raised by HSE06's shift. Tauc's line is fitted where α is 30,000 to 200,000 per cm, and no gap is given where it ends well below the cells' lowest transitions. The index is at 633 nm, from ε∞ in a finite field, with that spectrum's dispersion.", "check_against_measurements": {"summary": "Against measurements on dense films and bulk glasses of oxides and oxynitrides, this method's mean error, and its root-mean-square error in a change, were: density 1% low and 5% (45 cases); Young's modulus 18% low and 21% (29 cases); index 1% high and 3% (34 cases); dielectric constant κ 3% low and 37% (76 cases); Tauc gap 13% low and 23% (31 cases, and 1 with no value). Over amorphous materials of all sorts, they were 1% high and 2% for 50 bond lengths, and 1% high and 13% for 53 coordination numbers. No formation energy or thermal conductivity was compared.", "properties": {"density": {"bar": "met", "least_change_taken_as_resolved": "12%"}, "Young's modulus": {"bar": "missed, with an error in a change of 21% (23% among films), against a bar of 11% and 64% for predicting no change", "least_change_taken_as_resolved": "26%"}, "refractive index": {"bar": "missed, with an error in a change of 4.1% among films, against a bar of 3.5% and 19% for predicting no change", "least_change_taken_as_resolved": "7%"}, "dielectric constant κ": {"bar": "missed, with an error in a change of 37% (45% among films), against a bar of 15% and 90% for predicting no change", "least_change_taken_as_resolved": "57%"}, "Tauc gap": {"bar": "missed, with an error in a change of 23%, against a bar of 9% and 39% for predicting no change", "least_change_taken_as_resolved": "26%"}, "mean bond length": {"bar": "missed, with an error in a change of 2.7% among films, against a bar of 2% and 22% for predicting no change", "least_change_taken_as_resolved": "4%"}, "mean coordination number": {"bar": "missed, with an error in a change of 13% (15% among films), against a bar of 10% and 69% for predicting no change", "least_change_taken_as_resolved": "17%"}}}, "atoms_in_the_cell": {"Hf": 20, "O": 66, "Si": 13}, "density_g_per_cm3": 6.884, "youngs_modulus_gpa": 117.508, "mean_coordination": 5.606, "mean_bond_length_angstrom": 1.977, "formation_energy_ev_per_atom": -3.403, "static_dielectric_constant": 13.258, "refractive_index": 1.902, "tauc_gap_ev": 5.896, "bulk_modulus_gpa": 92.339, "shear_modulus_gpa": 45.62, "electronic_dielectric_constant": 3.533, "hse06_gap_between_levels_at_gamma_ev": 5.778, "failures": [], "structure_from_the_learned_potential": {"cubic_cell_side_angstrom": 10.708, "positions_angstrom": {"Hf": [[1.301, 2.445, 9.051], [0.008, 7.72, 0.637], [5.439, 10.26, 9.63], [7.001, 2.137, 7.136], [3.099, 10.508, 1.217], [4.659, 8.43, 3.794], [5.854, 0.995, 2.003], [7.452, 3.772, 4.233], [7.672, 8.777, 1.661], [0.442, 9.478, 3.296], [3.483, 8.02, 8.654], [8.559, 4.761, 8.464], [10.476, 6.264, 5.449], [2.114, 4.233, 5.336], [6.378, 3.961, 1.025], [8.138, 0.147, 4.814], [3.311, 5.391, 0.16], [5.446, 5.417, 6.652], [0.803, 5.694, 8.683], [8.36, 1.214, 10.201]], "O": [[2.291, 6.185, 1.641], [4.659, 0.796, 0.338], [5.797, 1.443, 8.859], [5.474, 3.525, 7.734], [7.227, 10.596, 2.997], [8.03, 8.92, 5.223], [1.586, 10.509, 6.052], [4.425, 9.423, 5.4], [6.277, 0.219, 6.533], [7.578, 4.979, 2.381], [9.889, 0.848, 0.679], [2.607, 8.511, 3.3], [4.126, 9.998, 7.942], [2.04, 2.116, 4.701], [4.189, 6.66, 7.477], [8.072, 4.75, 10.687], [7.011, 10.317, 0.391], [1.742, 0.327, 2.892], [7.587, 4.158, 6.481], [10.382, 9.268, 10.04], [6.689, 7.882, 3.26], [8.074, 10.623, 8.711], [8.949, 6.996, 1.429], [0.373, 8.297, 5.267], [3.845, 1.156, 6.202], [5.672, 4.813, 4.436], [7.033, 2.122, 0.656], [1.22, 5.402, 6.735], [1.746, 8.311, 7.589], [6.829, 5.971, 8.578], [9.018, 2.845, 3.317], [9.578, 9.217, 1.97], [6.868, 7.529, 0.275], [10.471, 3.911, 8.776], [1.222, 9.492, 1.124], [10.153, 9.605, 7.273], [10.667, 4.36, 4.493], [1.992, 4.287, 9.8], [10.144, 4.698, 1.808], [1.508, 2.367, 7.017], [4.716, 9.873, 2.391], [3.279, 2.205, 8.874], [10.333, 1.085, 8.841], [8.853, 1.112, 6.598], [3.177, 4.027, 3.569], [3.772, 9.264, 10.395], [1.633, 0.815, 10.475], [5.819, 8.425, 8.805], [6.125, 7.084, 5.594], [4.769, 5.003, 1.762], [3.936, 6.543, 3.567], [9.969, 0.019, 4.232], [9.652, 6.052, 7.319], [7.065, 2.024, 5.044], [10.157, 6.368, 9.965], [3.784, 4.478, 6.154], [4.68, 6.557, 10.05], [3.61, 1.679, 2.31], [6.118, 2.872, 2.767], [8.081, 2.766, 8.788], [1.694, 6.109, 4.449], [4.875, 3.756, 10.278], [0.99, 2.818, 2.502], [0.509, 7.441, 2.712], [2.139, 6.867, 9.791], [8.569, 6.346, 4.652]], "Si": [[4.759, 2.743, 8.986], [2.199, 1.895, 3.072], [7.427, 7.507, 4.757], [4.725, 10.523, 6.523], [2.243, 1.263, 6.091], [0.832, 9.158, 6.592], [10.388, 3.63, 3.032], [8.769, 5.405, 1.333], [2.092, 6.927, 3.094], [9.416, 0.195, 7.819], [6.18, 7.079, 9.612], [0.324, 10.552, 0.091], [4.436, 4.984, 3.376]]}}, "structure_relaxed_by_dft": {"cubic_cell_side_angstrom": 10.638, "positions_angstrom": {"Hf": [[1.257, 2.453, 9.021], [0.14, 7.607, 0.687], [5.473, 10.215, 9.547], [6.961, 2.148, 7.062], [3.147, 10.426, 1.243], [4.652, 8.303, 3.805], [5.85, 1.004, 2.007], [7.472, 3.803, 4.184], [7.695, 8.755, 1.635], [0.504, 9.446, 3.318], [3.475, 8.005, 8.623], [8.505, 4.742, 8.382], [10.376, 6.216, 5.382], [2.011, 4.122, 5.355], [6.317, 3.961, 0.996], [8.129, 0.161, 4.776], [3.281, 5.382, 0.153], [5.372, 5.392, 6.575], [0.792, 5.746, 8.616], [8.341, 1.228, 10.165]], "O": [[2.184, 6.199, 1.609], [4.67, 0.803, 0.326], [5.737, 1.462, 8.762], [5.41, 3.534, 7.64], [7.241, 10.529, 2.971], [8.012, 8.834, 5.156], [1.583, 10.399, 6.145], [4.342, 9.395, 5.335], [6.231, 0.225, 6.468], [7.54, 4.98, 2.324], [9.865, 0.861, 0.719], [2.606, 8.43, 3.336], [4.069, 9.953, 7.892], [1.942, 2.046, 4.687], [4.119, 6.611, 7.429], [7.983, 4.763, 10.559], [7.01, 10.298, 0.4], [1.789, 0.38, 2.847], [7.557, 4.152, 6.428], [10.338, 9.168, 10.039], [6.672, 7.816, 3.171], [7.967, 10.549, 8.689], [8.938, 6.988, 1.437], [0.37, 8.225, 5.264], [3.802, 1.19, 6.158], [5.629, 4.748, 4.412], [6.999, 2.149, 0.64], [1.125, 5.302, 6.685], [1.662, 8.144, 7.607], [6.757, 5.94, 8.456], [8.942, 2.781, 3.176], [9.583, 9.204, 2.017], [6.89, 7.529, 0.205], [10.399, 3.921, 8.716], [1.284, 9.396, 1.159], [10.032, 9.486, 7.281], [10.514, 4.302, 4.417], [1.986, 4.309, 9.7], [10.086, 4.654, 1.709], [1.445, 2.379, 6.977], [4.748, 9.762, 2.395], [3.219, 2.199, 8.791], [10.237, 1.075, 8.802], [8.789, 1.091, 6.577], [3.114, 3.831, 3.538], [3.82, 9.189, 10.344], [1.642, 0.796, 10.412], [5.776, 8.383, 8.678], [5.967, 7.108, 5.442], [4.665, 4.929, 1.754], [3.853, 6.41, 3.557], [9.99, 0.056, 4.289], [9.585, 6.097, 7.277], [7.076, 2.03, 4.979], [10.078, 6.295, 9.948], [3.713, 4.456, 6.064], [4.664, 6.544, 9.994], [3.711, 1.634, 2.339], [6.085, 2.903, 2.745], [8.027, 2.757, 8.717], [1.662, 5.987, 4.447], [4.819, 3.767, 10.176], [1.03, 2.816, 2.43], [0.476, 7.382, 2.806], [2.109, 6.88, 9.792], [8.421, 6.212, 4.629]], "Si": [[4.696, 2.75, 8.891], [2.291, 1.977, 3.065], [7.355, 7.451, 4.677], [4.672, 10.473, 6.467], [2.192, 1.241, 6.088], [0.789, 9.048, 6.615], [10.318, 3.574, 2.931], [8.723, 5.408, 1.253], [2.072, 6.85, 3.125], [9.316, 0.166, 7.8], [6.159, 7.053, 9.507], [0.356, 10.457, 0.155], [4.366, 4.845, 3.373]]}}, "run_times": ["melt and quench on the learned potential PET-MAD-S 1.6, 2 runs (99 atoms): 3,800 to 9,835 s each on 4 vCPUs (AMD EPYC, Intel Xeon).", "r²SCAN+rVV10 relaxation in VASP, 6 runs (99 to 102 atoms): 324 to 2,358 s each on 16 vCPUs (AMD EPYC, Intel Xeon).", "r²SCAN response to a field in VASP, 4 runs (99 to 102 atoms): 1,042 to 1,713 s each on 16 vCPUs (AMD EPYC, Intel Xeon).", "r²SCAN+rVV10 force constants in VASP, 4 runs (99 to 102 atoms): 445 to 815 s each on 16 vCPUs (AMD EPYC, Intel Xeon).", "r²SCAN+rVV10 elastic constants in VASP, 6 runs (99 to 102 atoms): 657 to 1,406 s each on 16 vCPUs (AMD EPYC).", "HSE06 levels in VASP, 4 runs (99 to 102 atoms): 123 to 434 s each on 16 vCPUs (AMD EPYC, Intel Xeon).", "r²SCAN optical spectrum in VASP, 4 runs (99 to 102 atoms): 471 to 1,038 s each on 16 vCPUs (AMD EPYC, Intel Xeon).", "melt and quench on the learned potential PET-MAD-S 1.6 (with VASP's single points, to correct its pressure), 4 runs (99 to 102 atoms): 5,094 to 5,209 s each on 4 vCPUs (AMD EPYC)."]}